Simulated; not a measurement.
{"formula": "AgPtIrO6", "space_group": "P-31c", "property": "Bader charges", "method": {"name": "r²SCAN, with Bader's analysis of the density", "program": "our DFT code", "known_error": "In our tests on over 100 crystals, our DFT code's and VASP's mean charges of an element differed by 0.01 e in the median, and by about 0.3 e at most, in perchlorates, where our DFT code's match a calculation with all the electrons."}, "notes": ["A Bader charge is not an oxidation state: in a salt it's usually smaller, and in an alloy it also counts how the atoms share the space.", "Our own script averages the atoms' charges, and gives any maximum of the density on a bond between two like atoms of a non-metal or metalloid to those atoms.", "Electrons between the atoms, as in an electride, count as an atom's unless the density has a maximum there.", "The values leave out spin–orbit coupling.", "The remaining notes are on the crystal's structure and ground state.", "Without a U, r²SCAN can turn an insulating oxide or halide with moments into a metal.", "The magnetic orders were compared without spin–orbit coupling, which is strong on Ir, and can change which is lowest.", "r²SCAN can give a metal moments that are too large, or that the real one lacks, and can choose the wrong order."], "caution": "The crystal's structure or ground state is in some doubt; see the notes after the results.", "structure": {"cell": {"a": 5.219, "c": 9.214}, "sites": [["Ag", "2b", 0, 0, 0], ["Pt", "2c", "1/3", "2/3", 0.25], ["Ir", "2d", "2/3", "1/3", 0.25], ["O", "12i", 0.0076, 0.3733, 0.6358]], "relaxed_in": "r²SCAN", "starting_structure": "a calculated one from the Alexandria database"}, "values": {"mean_charges_e": {"Ag": 1.06, "Pt": 1.75, "Ir": 2.18, "O": -0.83}, "mean_basin_volumes_Å3": {"Ag": 15.6, "Pt": 12.3, "Ir": 11.0, "O": 11.6}}, "ground_state": {"method": "r²SCAN", "program": "our DFT code", "energy_above_hull_meV_per_atom": 62, "magnetic_order": "antiferromagnetic", "kind_of_order_is_decided_in_this_method": false}, "notes_on_the_results": {"notes": ["The remaining notes are on the crystal's structure and ground state.", "The magnetic order is undecided, since the lowest states are too close to rank with confidence.", "In its magnetic order, a distortion strains the crystal by up to 1.4% and shifts atoms by up to 0.03 Å, which is averaged out in the structure that is given."]}, "run_times": {"this_property": ["Our DFT code, r²SCAN single point with Bader charges (36 atoms, 300 k-points, spin-polarised): 3.0 min on 16 vCPUs (AMD EPYC)."]}}